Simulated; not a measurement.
{"formula": "GaAs", "space_group": "F-43m", "property": "sound speeds, the Debye temperature, and rough estimates of the thermal conductivity", "method": {"name": "Christoffel's equation for sound, starting from the crystal as relaxed in optB86b-vdW", "program": "VASP 6.6.1", "run_in": "optB86b-vdW", "by_quantity": ["Debye temperature, longitudinal speed of sound, transverse speed of sound: optB86b-vdW, from the elastic constants"], "in_general": "The elastic constants, from strained cells in the ground state's own method, give the speeds and the Debye temperature. Cahill's model gives the conductivity of a glass, and Slack's formula a rough one for the crystal, with no scattering calculated and the anharmonicity guessed from Poisson's ratio. In our test on 51 measured crystals, with r²SCAN's elastic constants, Slack's was typically off by a factor of 2.6, either way. The ground state's own program gives the stresses. Our own scripts fit the elastic constants to them, and apply the published formulas."}, "structure": {"cell": {"a": 5.704}, "sites": [["Ga", "4a", 0, 0, 0], ["As", "4c", 0.25, 0.25, 0.25]], "relaxed_in": "optB86b-vdW", "starting_structure": "a measured one from the Crystallography Open Database"}, "values": {"longitudinal_sound_speed_of_a_polycrystal_in_km/s": 4.81, "shear_sound_speed_of_a_polycrystal_in_km/s": 2.83, "Debye_mean_of_the_sound_speeds_in_km/s": 3.12, "highest_sound_speed_in_any_direction_in_km/s": 5.12, "lowest_sound_speed_in_any_direction_in_km/s": 2.35, "acoustic_impedance_of_a_polycrystal_in_MRayl": 24.9, "Debye_temperature_from_the_elastic_constants_in_K": 325, "least_lattice_thermal_conductivity_at_300_K_by_Cahill's_model_in_W/(m_K)": 0.67, "lattice_thermal_conductivity_at_300_K_by_Slack's_formula_in_W/(m_K)": 23.6}, "notes_on_the_results": {"notes": ["Sound, from the elastic constants by VASP's optB86b-vdW: in a polycrystal 4.81 km/s lengthwise and 2.83 in shear, from a bulk modulus of 64.4 GPa, a shear modulus of 41.6 GPa and a density of 5.18 g/cm³. Its acoustic impedance is 24.9 MRayl.", "The three waves' speeds in km/s are 4.45, 3.21 and 3.21 along a. Over all directions they range from 2.35 to 5.12.", "Debye temperature: 325 K, from a mean speed of 3.12 km/s, which is over the single crystal's directions and weights the slowest waves most.", "Cahill's model gives 0.67 W/(m K) at 300 K for the conductivity that its lattice would have as a glass, which is roughly the least that it could have.", "Slack's formula gives 24 W/(m K) at 300 K, for 2 atoms in the primitive cell and a Grüneisen parameter of 1.43, which is only guessed from Poisson's ratio, 0.23. No scattering of phonons was calculated."]}, "run_times": {"this_calculation": ["The learned potential PET-OMat, finite-difference Hessian to precondition DFT's relaxation, 2 runs (2 atoms): 9 to 10 s each on 4 vCPUs (AMD EPYC).", "VASP, optB86b-vdW relaxation in a fixed cell for the elastic constants, 2 runs (2 atoms, 20×20×20 k-mesh, 2 steps): 2.7 min each on 16 vCPUs (AMD EPYC).", "Together these used 88 vCPU-minutes."]}}